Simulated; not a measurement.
{"fragment": "SiCl3I", "formula": "SiCl3I", "face": "CoSi₂(111)", "about": "Part of a network of reactions for the thermal atomic layer deposition of CoSi2 on itself. The slab was cut from the crystal at rev-vdW-DF2's lattice (a = 5.349 Å), and is 10.7 Å thick, with its lowest 50% of atoms held and Si outermost. In rev-vdW-DF2 it had the lowest surface energy of 18 endings of 9 low-index faces that aren't polar, each in its smallest cell, at chemical potentials midway between those of the film's equilibria with its two neighbouring solids. In rev-vdW-DF2's tests of this slab with Cl, CO and an adatom, a finer k-mesh than the energies' moved an energy of adsorption by up to 0.02 eV (1.6%), a wider cell (where the site was the same) by 0.01 eV (1.2%), and more held layers by 0.09 eV (7.5%), where the percentages are of those energies' mean size.", "method": "Plane-wave PAW DFT. rev-vdW-DF2 made the structures and vibrations, from starts that learned potentials proposed, and r²SCAN+rVV10, optB88-vdW and RPBE are single points on those structures. optB88-vdW is close kin to rev-vdW-DF2, so their agreement shows little, and RPBE has no dispersion, so it binds large fragments too weakly. A star marks what is adsorbed. Each fragment is alone in its cell on a clean face, where a film that grows is crowded and rough. Energies are electronic, with no zero-point energy unless they say so. The slab is Co36Si72, with its lowest 54 atoms held, in a cell of 1.12 nm² by 30 Å, with a dipole correction. Its k-mesh is 2×2 shifted for structures and 3×3 shifted for energies, which are extrapolated from a Gaussian smearing of 0.2 eV. Each energy had a search for lower electronic states. rev-vdW-DF2's also tested for a magnet, and the other methods have spin only where it found one. Free molecules and solids were relaxed in rev-vdW-DF2 too, in cells and meshes of their own, and each method has one cutoff for them and the slab. Atoms count as bonded within 1.22 times the sum of their covalent radii plus 0.1 Å, and hollows of different stacking aren't told apart. Wavenumbers are with the slab held still, so by the reduced mass the stretch of a bond to one of its atoms is too low, by up to about half where that atom is much the lighter.", "search": "The learned potential PET-MAD relaxed 112 starts, which were made by bringing the free molecule down onto the face, so a form that lies behind a barrier isn't among them. It then tried 96 changes to the lowest. Another learned potential relaxed 144 more starts. DFT relaxed 5 of the proposed structures.", "known_errors": ["Against 9 binding energies of H, O and small molecules on Ru, Rh and Ir, derived from measurements, the mean absolute error was 0.33 eV (29% of the mean size) in rev-vdW-DF2, 0.49 (43%) in r²SCAN+rVV10, 0.33 (29%) in optB88-vdW and 0.29 (25%) in RPBE. In rev-vdW-DF2, all of them were too strong. RPBE's error is mostly that of NH₃ and two alkanes, which it binds too weakly or not at all. In rev-vdW-DF2, 7 differences between them of over 0.2 eV (0.61 on average) were 25% off, and 100% had the right sign. So rev-vdW-DF2 missed our pass mark (0.2 eV and 25%, with differences under 50% off and 85% right in sign). Trends between faces are barely tested. No measured case had a halogen, a precursor or a large ligand, or was on Mo or a compound.", "A random 75 early fragments were searched again, about three times as hard and from another seed. In rev-vdW-DF2 that found a state over 0.1 eV lower (3% of a mean formation energy) in 6 of them, by at most 0.8 eV. The larger ones among them had had about 50 to 65 starts on PET-MAD, where later ones have 112."], "adsorption_energy_eV": {"reaction": "SiCl3I(g) → SiCl3I*", "rev-vdW-DF2": -0.49, "r²SCAN+rVV10": -0.5, "optB88-vdW": -0.61, "RPBE": 0.26, "range": "0.87 eV, 187% of their mean size (0.12 eV without RPBE)", "signs": "differ, but only by RPBE's"}, "formation_energy_eV": {"reaction": "3 HCl(g) + SiH4(g) + HI(g) → SiCl3I* + 4 H2(g)", "rev-vdW-DF2": -3.48, "r²SCAN+rVV10": -3.64, "optB88-vdW": -3.7, "RPBE": -2.36, "range": "1.34 eV, 41% of their mean size (0.22 eV without RPBE)", "signs": "agree"}, "desorption": {"about": "Whole, by detailed balance with an ideal gas, assuming that every collision sticks with no barrier, on 15 sites a nm². It may react sooner. The adsorbate's atoms vibrate harmonically on a rigid slab, with imaginary modes and those under 50 cm⁻¹ raised to that, which understates the entropy of what is loosely bound.", "°C": [200, 300, 400], "rev-vdW-DF2_zero_point_change_on_adsorbing_eV": 0.02, "free_energy_of_adsorption_at_10_Pa_eV": {"rev-vdW-DF2": [0.8, 1.05, 1.3], "r²SCAN+rVV10": [0.78, 1.04, 1.28], "optB88-vdW": [0.68, 0.93, 1.18]}, "log10_rate_constant_per_s": {"rev-vdW-DF2": [12.2, 12.9, 13.4], "r²SCAN+rVV10": [12.0, 12.8, 13.2], "optB88-vdW": [10.9, 11.8, 12.5], "range": [1.3, 1.1, 0.9]}, "unbound_at_this_structure_or_too_weakly_bound_for_a_rate_in": ["RPBE"]}, "in_rev-vdW-DF2": {"bonded": "no bond to the slab", "bonds_to_the_slab_Å": "none, and the nearest contact is 3.80 Å", "own_bonds_Å": {"Cl1–Si2": 2.05, "Si2–Cl3": 2.04, "Si2–Cl4": 2.05, "Si2–I5": 2.44}, "bader_charge_e": -0.03, "bader_charges_e": {"Cl1": -0.73, "Si2": 2.59, "Cl3": -0.71, "Cl4": -0.73, "I5": -0.44}, "work_function_eV": {"clean": 5.15, "with_it": 5.07}, "largest_move_of_a_slab_atom_Å": 0.01, "wavenumbers_cm-1": "4 11 14 26 33 34 110 113 155 182 183 310 486 564 578", "structure_Å": "Cl1 0.00 0.00 3.25; Si2 1.62 -1.00 4.00; Cl3 1.47 -1.08 6.03; Cl4 1.63 -2.90 3.25; I5 3.67 0.15 3.35"}, "run_times": ["a search for a fragment's poses with the learned potential PET-MAD (113 atoms): 638 s on 16 vCPUs (AMD EPYC).", "relaxations with a learned potential, and not DFT (113 atoms): 14 s on one shared H100.", "rev-vdW-DF2 relaxation of a slab, 6 runs (108 to 113 atoms): 32 to 424 s each on 16 vCPUs (AMD EPYC, Intel Xeon).", "rev-vdW-DF2 single point on a slab, with a search for lower electronic states, 3 runs (108 to 113 atoms): 27 to 418 s each on 16 vCPUs (AMD EPYC).", "r²SCAN+rVV10 single point on a slab, with a search for lower electronic states, 2 runs (108 to 113 atoms): 159 to 185 s each on 16 vCPUs (AMD EPYC).", "optB88-vdW single point on a slab, with a search for lower electronic states, 2 runs (108 to 113 atoms): 43 to 66 s each on 16 vCPUs (AMD EPYC).", "RPBE single point on a slab, with a search for lower electronic states, 2 runs (108 to 113 atoms): 38 to 41 s each on 16 vCPUs (AMD EPYC).", "rev-vdW-DF2 force constants of an adsorbate by finite differences in the DFT code (113 atoms): 505 s on 16 vCPUs (AMD EPYC)."]}